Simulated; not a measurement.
{"formula": "KAu(SO4)2", "space_group": "C2/c", "property": "Bader charges", "method": {"name": "r²SCAN, with Bader's analysis of the density", "program": "our DFT code", "known_error": "In our tests on over 100 crystals, our DFT code's and VASP's mean charges of an element differed by 0.01 e in the median, and by about 0.3 e at most, in perchlorates, where our DFT code's match a calculation with all the electrons."}, "notes": ["Sites are numbered by element in the order of the structure's list, and are given only where an element's atoms differ by 0.05 e or more.", "A Bader charge is not an oxidation state: in a salt it's usually smaller, and in an alloy it also counts how the atoms share the space.", "Our own script averages the atoms' charges, and gives any maximum of the density on a bond between two like atoms of a non-metal or metalloid to those atoms.", "The values leave out spin–orbit coupling.", "The remaining notes are on the crystal's structure and ground state.", "In our tests on compounds of Rh, Ir, Pd, Pt or Au with oxygen or a halogen, the gap in r²SCAN was typically 30 to 50% narrower than HSE06's, which may itself be too wide."], "structure": {"cell": {"a": 11.157, "b": 7.267, "c": 9.462, "beta": 118.41}, "sites": [["K", "4e", 0, 0.4759, 0.25], ["Au", "4a", 0, 0, 0], ["S", "8f", 0.199, 0.0174, 0.861], ["O", "8f", 0.1142, 0.112, 0.2171], ["O", "8f", 0.1479, 0.2017, 0.8207], ["O", "8f", 0.1581, 0.4881, 0.5844], ["O", "8f", 0.1731, 0.064, 0.495]], "relaxed_in": "r²SCAN", "starting_structure": "a measured one from the Crystallography Open Database"}, "values": {"mean_charges_e": {"K": 0.92, "Au": 1.33, "S": 4.01, "O": -1.28}, "charges_of_unlike_sites_e": {"O1": -1.19, "O2": -1.39, "O3": -1.37, "O4": -1.18}, "mean_basin_volumes_Å3": {"K": 19.8, "Au": 19.1, "S": 3.6, "O": 15.3}}, "ground_state": {"method": "r²SCAN", "program": "our DFT code", "energy_above_hull_meV_per_atom": 0, "magnetic_order": "none"}, "run_times": {"this_property": ["Our DFT code, r²SCAN single point with Bader charges (24 atoms, 128 k-points): 16 s on 16 vCPUs (AMD EPYC)."]}}